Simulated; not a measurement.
{"formula": "V5Mo6Mn", "space_group": "Immm", "property": "magnetic ground state among collinear orders", "method": {"name": "r²SCAN", "program": "dft", "known_error": "On metals of V to Ni other than oxides and halides in our tests, it told rightly whether a magnet has a net moment or is an antiferromagnet in 82 of 96, made strong magnets' net moments 14% too large on average, and gave moments to 13 of 22 that have no magnetic order. Its competing phases and elements may have used any of our builds. Put on one zero, their energies agreed within 0.13 meV per atom in nine of ten, but about one magnetic run in fifty ended in another state."}, "notes": ["The moments are spins alone, and a site's is that within a sphere whose radius is about 0.4 of its atom's shortest bond.", "A label such as V1 counts that element's sites, in the structure's order.", "The polarisation is averaged over about 0.1 eV.", "Moments that are too large can reverse the polarisation's sign, as they do in iron.", "In our tests r²SCAN made most magnetic metals' net moments too large, a few by over half. A weak moment can be several times too large, and even a large one may not be real."], "caution": "Some of these results are doubtful; see the notes after them.", "structure": {"cell": {"a": 4.307, "b": 6.087, "c": 12.916}, "sites": [["V", "2a", 0, 0, 0], ["V", "4i", 0, 0, 0.3343], ["V", "4j", 0.5, 0, 0.1667], ["Mo", "4h", 0, 0.2482, 0.5], ["Mo", "8l", 0, 0.251, 0.1654], ["Mn", "2d", 0.5, 0, 0.5]], "relaxed_in": "r²SCAN", "starting_structure": "a calculated one from the Alexandria database"}, "values": {"magnetic_order": "ferromagnetic", "kind_of_order_is_decided_in_this_method": false, "net_moment_μB_per_formula_unit": 0.44, "magnetisation_T": 0.03, "site_moments_μB": {"V1": 0.03, "V2": 0.05, "V3": 0.05, "Mo1": -0.14, "Mo2": -0.1, "Mn": 1.1}, "spin_polarisation_at_fermi_level_percent": 4, "list_of_orders": [{"order": "parallel spins", "energy_meV_per_magnetic_atom": 0}, {"order": "spins opposed in all of the Mn–Mn pairs at 4.31 Å and 2/3 at 7.46 Å", "energy_meV_per_magnetic_atom": 4.6}, {"order": "spins opposed in none of the Mn–Mn pairs at 4.31 Å and 2/3 at 7.46 Å", "energy_meV_per_magnetic_atom": 9.8}, {"order": "no moments", "energy_meV_per_magnetic_atom": 14.5}]}, "ground_state": {"method": "r²SCAN", "program": "dft", "energy_above_hull_meV_per_atom": 74}, "notes_on_the_results": {"notes": ["By their coarse meshes of k-points, the list's energies can be several meV off.", "The magnetic order is undecided, since the lowest states are too close to rank with confidence. The values are for one of them.", "This is the lowest state found from ten collinear starts. The list's distances and energies, per Mn, are from rougher runs with fewer k-points, on the structure relaxed from parallel spins."]}}